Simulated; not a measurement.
{"formula": "Cs3CrS3", "space_group": "Cmce", "property": "relaxed structure and formation energy", "method": {"name": "r²SCAN+rVV10", "program": "dft"}, "notes": ["A learned potential took the relaxation's first steps, and DFT finished it. No distortion of lower symmetry was looked for, except any that an order of spins or orbitals brings, so the crystal may be unstable against one.", "The hull is built from a list of measured and predicted phases of these elements, in the same method. Most of those were relaxed by a learned potential and then loosely by DFT, which in a few left the potential's cell as it was.", "In our tests the cohesive energies of 22 transition metals missed by 0.4 eV per atom on average, and a compound carries its elements' errors in proportion.", "A label such as Cs1 counts that element's sites, in the structure's order.", "The formation energy is relative to bcc Cs, antiferromagnetic bcc Cr and orthorhombic S₈.", "Our list of phases has no other structure of this formula, so none was compared.", "Without a U, the gap in r²SCAN+rVV10 of a compound with moments on an open d shell can be several times too narrow.", "r²SCAN+rVV10 can choose the wrong magnetic order, or give one to a crystal that really has none."], "caution": "Some of these results are doubtful; see the notes after them.", "values": {"formation_energy_eV_per_atom": -1.255, "energy_above_hull_meV_per_atom": 0, "cohesive_energy_eV_per_atom": 3.44, "band_gap_eV": 0.55, "gap_is_direct": false, "least_direct_gap_eV": 0.63, "density_g_per_cm3": 3.85, "volume_Å3_per_atom": 33.68, "magnetic_order": "ferromagnetic", "kind_of_order_is_decided_in_this_method": false, "net_moment_μB_per_formula_unit": 3.0, "dimensions_of_bonding": 3, "is_polar": false, "nearest_neighbours_Å": {"Cr–S": 2.26, "Cs–S": 3.4}, "neighbours": {"Cs1": "7 S (5 at 3.40 to 3.50 and 2 at 4.26 Å), 4 Cs (2 at 3.95 and 2 at 4.06 Å) and 2 Cr at 3.99 Å [1 more S at 4.58 Å]", "Cs2": "6 S at 3.48 to 3.77 Å and 1 Cr at 3.68 Å", "Cr": "4 S (2 at 2.26 and 2 at 2.29 Å) and 1 Cr at 3.01 Å [CrS₄ tetrahedron, angles 98 to 115°]", "S1": "2 Cr at 2.29 Å (82° apart) and 5 Cs at 3.40 to 3.77 Å", "S2": "1 Cr at 2.26 Å and 7 Cs (6 at 3.48 to 3.73 and 1 at 4.26 Å)"}, "shortest_distances_of_other_pairs_Å": {"Cs–Cs": 3.94}, "lowest_mixture_of_other_formulas": [{"formula": "Cs2S", "space_group": "Pnma", "share_of_atoms": 0.571, "formation_energy_eV_per_atom": -1.279, "structure_is_from": "the Materials Project"}, {"formula": "CsCr3S5", "space_group": "C2/m", "share_of_atoms": 0.429, "formation_energy_eV_per_atom": -1.2, "structure_is_by_analogy": true}], "energy_above_that_mixture_meV_per_atom": -10}, "structure": {"cell": {"a": 19.669, "b": 7.18, "c": 13.357}, "sites": [["Cs", "8f", 0, 0.1225, 0.1881], ["Cs", "16g", 0.1783, 0.14, 0.8731], ["Cr", "8d", 0.4235, 0, 0], ["S", "8f", 0, 0.2142, 0.4408], ["S", "16g", 0.1449, 0.1289, 0.6173]], "relaxed_in": "r²SCAN+rVV10", "before_relaxation": {"source": "a guess, made by putting other elements into another crystal's structure, and relaxing or resizing it with learned potentials", "space_group": "Cmce", "cell": {"a": 19.885, "b": 7.35, "c": 13.481}, "sites": [["Cs", "8f", 0, 0.1186, 0.181], ["Cs", "16g", 0.1775, 0.1469, 0.8749], ["Cr", "8d", 0.4232, 0, 0], ["S", "8f", 0, 0.2023, 0.4347], ["S", "16g", 0.1447, 0.1329, 0.6143]]}}, "notes_on_the_results": {"notes": ["Through its 4 S, Cr shares an edge with 1 Cr. That count leaves out Cs.", "The magnetic order is undecided, since the lowest states are too close to rank with confidence.", "The band gap is indirect, from Γ to the zone-boundary point k = (0.5, 0.5, 0.5). Both edges of the gap belong to the majority spin. The least direct gap within one spin lies at the zone-boundary point k = (0.5, 0.5, 0.5). Here k is in the reciprocal axes of the conventional cell."], "on_the_method": {"known_error": "On compounds with a large volume per atom in our tests, it missed measured formation enthalpies by 0.06 eV per atom and volumes by 1.7% on average. Its competing phases and elements may have used any of our builds. Put on one zero, their energies agreed within 0.13 meV per atom in nine of ten, but about one magnetic run in fifty ended in another state."}}, "run_times": {"relaxation_and_ground_state": ["The learned potential PET-OMat, first guess at the structure, which DFT may not use (28 atoms): 11 s on 4 vCPUs (AMD EPYC).", "r²SCAN+rVV10 single point, 22 runs (spin-polarised): from 10 s (28 atoms, 16 k-points, light settings) to 1.9 min (56 atoms, 12 k-points, light settings) on 16 vCPUs, summing to 14 min.", "r²SCAN+rVV10 single point (28 atoms, 16 k-points, light settings): 44 s on 4 vCPUs (Intel Xeon).", "r²SCAN+rVV10 relaxation (28 atoms, 24 k-points, spin-polarised, 5 steps): 81 s on 16 vCPUs (Intel Xeon).", "r²SCAN+rVV10 single point with band energies, 2 runs (28 atoms, 48 k-points, spin-polarised): 59 s (bands at 24 k-points) and 1.8 min (bands at 50 k-points) on 16 vCPUs (Intel Xeon).", "Together these used 4.9 vCPU-hours."]}}